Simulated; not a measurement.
{"formula": "Mg2NbPt3Sb3", "space_group": "Cc", "property": "orbital make-up of the electronic states", "method": {"name": "r²SCAN, with Löwdin's projections of the states", "program": "our DFT code", "known_error": "In our tests on 61 crystals, our DFT code and VASP agreed within 0.05 eV on a centre and 1 point on a share nine times in ten, but another choice of orbitals often changes a share by 10 to 60% of itself, and typically moves a centre by 0.1 eV, or by 0.3 for an early metal's d and 0.7 for a metal's p."}, "notes": ["Our DFT code projects the states on free atoms' orbitals, made orthogonal by Löwdin's method, and our own script averages over energy, so counts and shares are approximate.", "A shell's centre is the mean energy of the middle 80% of its filled states, over all its element's atoms, and its marks are the means around their 10% and 90% points. Its count includes its share of the bonds, so a formally empty shell has one too.", "Energies are from the valence-band top, and states are counted down to −12 eV, or −17 for Nb 4d, Sb 5s and Sb 5p. A shell may have gaps between its marks, so its centre is a mean and needn't be a level. Weight in a distant band can pull a mark far out, and the centre too.", "The shares of the highest filled and the lowest empty state are means over any states that are degenerate with them. Those within 0.3 eV can differ, since a flatter band nearby can outweigh that state.", "The rest of the states lies in shells that aren't named, such as most elements' outer s, or in no orbital, as between the atoms. At the lowest empty state it is so large that the named shells are a poor description. Most metals' empty p shells aren't projected on, so their neighbours' counts and shares take in part of that weight.", "These states are calculated without spin–orbit coupling, which would split Pt 5d and Sb 5p.", "The remaining notes are on the crystal's structure and ground state.", "With spin–orbit coupling a gap in r²SCAN is usually too narrow, so it needn't be nearer the real one than the gap without."], "caution": "The crystal's structure or ground state is in some doubt; see the notes after the results.", "values": {"filled_shells": {"Nb 4d": {"electrons_per_atom": 4.2, "centre_eV": -3.06, "lower_mark_eV": -6.4, "upper_mark_eV": -0.6}, "Pt 5d": {"electrons_per_atom": 9.1, "centre_eV": -4.33, "lower_mark_eV": -5.8, "upper_mark_eV": -2.4}, "Sb 5s": {"electrons_per_atom": 1.7, "centre_eV": -10.32, "lower_mark_eV": -11.4, "upper_mark_eV": -4.3}, "Sb 5p": {"electrons_per_atom": 3.8, "centre_eV": -3.96, "lower_mark_eV": -6.5, "upper_mark_eV": -1.1}}, "shares_within_0.3_eV_of_the_valence_band_top_percent": {"Nb 4d": 43, "Sb 5p": 25, "Pt 5d": 20, "Sb 5s": 1, "the rest": 12}, "shares_within_0.3_eV_of_the_conduction_band_bottom_percent": {"Nb 4d": 49, "Sb 5s": 16, "Pt 5d": 12, "Sb 5p": 7, "the rest": 15}, "shares_of_the_highest_filled_state_percent": {"Nb 4d": 58, "Pt 5d": 18, "Sb 5p": 12, "Sb 5s": 1, "the rest": 11}, "shares_of_the_lowest_empty_state_percent": {"Sb 5s": 50, "Nb 4d": 4, "Pt 5d": 1, "the rest": 44}}, "structure": {"cell": {"a": 7.697, "b": 13.323, "c": 7.701, "beta": 109.51}, "sites": [["Mg", "4a", 0, 0.0833, 0], ["Mg", "4a", 0.0049, 0.2515, 0.5005], ["Nb", "4a", 0.0047, 0.417, 0.0015], ["Pt", "4a", 0.3651, 0.416, 0.1221], ["Pt", "4a", 0.3837, 0.2425, 0.6231], ["Pt", "4a", 0.3882, 0.0755, 0.1353], ["Sb", "4a", 0.243, 0.0849, 0.7547], ["Sb", "4a", 0.2557, 0.2465, 0.25], ["Sb", "4a", 0.2617, 0.412, 0.7486]], "relaxed_in": "r²SCAN", "starting_structure": "a calculated one from the Open Quantum Materials Database"}, "ground_state": {"method": "r²SCAN", "program": "our DFT code", "energy_above_hull_meV_per_atom": 0, "magnetic_order": "none"}, "notes_on_the_results": {"notes": ["The remaining notes are on the crystal's structure and ground state.", "The ground state's band edges weren't searched for again with spin–orbit coupling, so its gap with that may be too wide.", "Without spin–orbit coupling, a narrow gap in r²SCAN of a compound of Sb, Te, Hg or Tl can be too wide as well as too narrow."]}, "run_times": {"this_property": ["Our DFT code, r²SCAN single point with density of states (18 atoms, 100 k-points, 648-point k-mesh for the density of states): 2.1 min on 16 vCPUs (AMD EPYC)."]}}